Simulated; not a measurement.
{"material": "amorphous Si₅₂Y₂₃Al₁₈Ba₇ oxynitride with 33% N", "family": "silicate glasses and oxynitrides", "design": {"base": "Si", "second": "Ba", "second_percent": 7, "third": "Al", "third_percent": 18, "fourth": "Y", "fourth_percent": 23, "nitrogen": 33}, "nominal_atomic_percent": {"Al": 7.26, "Ba": 2.82, "N": 19.7, "O": 39.99, "Si": 20.96, "Y": 9.27}, "method": "One cell of this glass, which learned potentials quenched from the melt and DFT then relaxed. One cell's values scatter about the glass's. Springs kept the hot anions from pairing. So fast a quench leaves more disorder than a real glass has, and the composition may really crystallise or unmix. VASP then calculated the cells in r²SCAN+rVV10 at one k-point, without spin. A cell counts as relaxed if no force is over 0.15 eV/Å. A learned potential proposes how the ions follow a strain or a field, and directions in which it slides are pinned. That can leave one cell's modulus a fifth too high. The moduli are Voigt's averages, an upper bound. Neighbours are counted within 1.32 times the cation's usual distance to its three nearest anions, and their means are over the cations. The mean bond length averages each kind of bond's median. The formation energy is from the elements' crystals and molecules, whose runs had their own cutoff and k-meshes, with no correction. The electrons' responses are plain r²SCAN's. The spectrum is of independent electrons on a finer mesh, with the empty bands raised by HSE06's shift. Tauc's line is fitted where α is 30,000 to 200,000 per cm, and no gap is given where it ends well below the cells' lowest transitions. The index is at 633 nm, from ε∞ in a finite field, with that spectrum's dispersion.", "check_against_measurements": {"summary": "Against measurements on dense films and bulk glasses of oxides and oxynitrides, this method's mean error, and its root-mean-square error in a change, were: density 1% low and 5% (45 cases); Young's modulus 18% low and 21% (29 cases); index 1% high and 3% (34 cases); dielectric constant κ 3% low and 37% (76 cases); Tauc gap 13% low and 23% (31 cases, and 1 with no value). Over amorphous materials of all sorts, they were 1% high and 2% for 50 bond lengths, and 1% high and 13% for 53 coordination numbers. No formation energy or thermal conductivity was compared.", "properties": {"density": {"bar": "met", "least_change_taken_as_resolved": "12%"}, "Young's modulus": {"bar": "missed, with an error in a change of 21% (23% among films), against a bar of 11% and 64% for predicting no change", "least_change_taken_as_resolved": "26%"}, "refractive index": {"bar": "missed, with an error in a change of 4.1% among films, against a bar of 3.5% and 19% for predicting no change", "least_change_taken_as_resolved": "7%"}, "dielectric constant κ": {"bar": "missed, with an error in a change of 37% (45% among films), against a bar of 15% and 90% for predicting no change", "least_change_taken_as_resolved": "45%"}, "Tauc gap": {"bar": "missed, with an error in a change of 23%, against a bar of 9% and 39% for predicting no change", "least_change_taken_as_resolved": "26%"}, "mean bond length": {"bar": "missed, with an error in a change of 2.7% among films, against a bar of 2% and 22% for predicting no change", "least_change_taken_as_resolved": "4%"}, "mean coordination number": {"bar": "missed, with an error in a change of 13% (15% among films), against a bar of 10% and 69% for predicting no change", "least_change_taken_as_resolved": "17%"}}}, "atoms_in_the_cell": {"Al": 7, "Ba": 3, "N": 20, "O": 41, "Si": 22, "Y": 9}, "density_g_per_cm3": 3.551, "youngs_modulus_gpa": 119.529, "mean_coordination": 4.805, "mean_bond_length_angstrom": 2.05, "formation_energy_ev_per_atom": -2.583, "bulk_modulus_gpa": 94.859, "shear_modulus_gpa": 46.329, "failures": [], "structure_from_the_learned_potential": {"cubic_cell_side_angstrom": 11.151, "positions_angstrom": {"Al": [[4.182, 6.984, 5.615], [5.196, 11.085, 3.072], [5.981, 1.337, 10.18], [7.191, 7.515, 2.582], [5.861, 1.083, 7.098], [2.398, 9.849, 1.403], [4.758, 5.68, 2.89]], "Ba": [[2.702, 10.245, 6.407], [4.99, 5.748, 10.493], [8.222, 3.647, 7.499]], "N": [[2.159, 9.921, 10.652], [10.848, 3.364, 5.923], [7.445, 0.341, 10.731], [2.747, 1.421, 0.065], [9.794, 10.363, 2.731], [8.859, 2.557, 9.743], [3.229, 3.875, 9.869], [6.846, 10.386, 2.778], [3.708, 6.859, 1.931], [5.966, 4.532, 2.208], [5.266, 1.838, 3.088], [1.596, 5.236, 3.853], [5.349, 2.542, 0.228], [6.503, 8.97, 9.415], [8.27, 4.646, 0.47], [1.459, 5.471, 1.003], [4.793, 10.927, 10.162], [1.407, 8.306, 1.737], [2.545, 7.076, 10.447], [4.196, 9.733, 2.072]], "O": [[4.149, 5.405, 4.637], [1.083, 11.021, 2.059], [9.159, 8.759, 9.926], [1.022, 3.385, 8.309], [6.967, 5.95, 8.672], [5.344, 10.581, 7.414], [10.489, 4.969, 2.451], [1.644, 1.415, 6.371], [9.782, 5.183, 9.568], [8.173, 8.389, 3.711], [11.051, 1.132, 4.308], [2.362, 4.281, 6.324], [2.609, 7.121, 6.401], [0.911, 9.838, 4.408], [0.828, 3.03, 2.436], [3.811, 8.864, 8.708], [8.052, 8.079, 7.521], [8.629, 10.24, 5.24], [4.086, 0.19, 4.493], [3.619, 3.609, 1.575], [4.782, 2.072, 6.081], [5.554, 7.126, 6.645], [0.611, 5.746, 7.536], [10.225, 0.379, 10.968], [9.769, 7.317, 1.126], [5.646, 7.288, 3.364], [7.489, 1.198, 6.415], [10.11, 0.841, 6.673], [8.169, 5.986, 2.77], [3.628, 8.21, 4.381], [10.375, 7.104, 3.77], [2.781, 0.571, 8.607], [0.151, 7.883, 6.133], [3.142, 2.93, 4.293], [8.273, 3.316, 2.97], [6.934, 7.687, 0.885], [1.326, 8.278, 8.423], [8.535, 10.495, 7.96], [10.93, 3.512, 11.118], [5.734, 2.027, 8.553], [7.95, 6.055, 6.143]], "Si": [[0.799, 4.183, 6.943], [3.638, 2.886, 0.013], [1.038, 4.662, 2.353], [2.228, 6.958, 0.985], [2.468, 8.527, 9.643], [0.158, 1.664, 5.929], [4.267, 8.205, 2.835], [4.317, 1.82, 4.507], [8.3, 10.051, 3.505], [9.78, 6.418, 2.455], [9.429, 3.91, 10.582], [8.673, 0.109, 6.537], [5.185, 3.005, 1.866], [7.661, 4.459, 2.021], [3.1, 0.162, 10.146], [1.187, 7.246, 7.172], [8.853, 1.079, 10.446], [0.116, 10.822, 3.436], [8.039, 9.19, 8.807], [2.745, 4.428, 4.722], [7.006, 6.76, 7.273], [5.162, 9.83, 8.867]], "Y": [[8.382, 6.676, 10.487], [10.196, 3.173, 3.721], [9.209, 7.785, 5.549], [6.292, 9.815, 0.501], [0.699, 1.695, 0.694], [1.318, 7.678, 4.013], [1.187, 4.969, 9.986], [10.593, 9.385, 0.695], [3.114, 2.578, 7.952]]}}, "structure_relaxed_by_dft": {"cubic_cell_side_angstrom": 11.139, "positions_angstrom": {"Al": [[4.178, 6.989, 5.613], [5.173, 11.062, 3.084], [5.989, 1.339, 10.162], [7.185, 7.498, 2.577], [5.858, 1.101, 7.077], [2.393, 9.837, 1.409], [4.755, 5.67, 2.912]], "Ba": [[2.68, 10.224, 6.413], [5.014, 5.68, 10.524], [8.225, 3.665, 7.507]], "N": [[2.162, 9.903, 10.649], [10.827, 3.359, 5.912], [7.441, 0.331, 10.716], [2.753, 1.404, 0.087], [9.777, 10.35, 2.714], [8.841, 2.563, 9.743], [3.21, 3.85, 9.857], [6.825, 10.368, 2.788], [3.706, 6.839, 1.954], [5.958, 4.521, 2.217], [5.244, 1.822, 3.083], [1.579, 5.232, 3.855], [5.353, 2.542, 0.229], [6.496, 8.955, 9.395], [8.241, 4.674, 0.432], [1.458, 5.459, 1.007], [4.793, 10.928, 10.14], [1.414, 8.29, 1.742], [2.571, 7.061, 10.451], [4.191, 9.724, 2.069]], "O": [[4.135, 5.404, 4.652], [1.084, 11.004, 2.062], [9.157, 8.783, 9.916], [0.992, 3.365, 8.309], [6.965, 5.923, 8.65], [5.345, 10.586, 7.396], [10.469, 4.957, 2.437], [1.652, 1.42, 6.336], [9.79, 5.193, 9.552], [8.178, 8.381, 3.685], [11.02, 1.136, 4.287], [2.348, 4.276, 6.332], [2.608, 7.104, 6.405], [0.887, 9.827, 4.416], [0.814, 3.014, 2.451], [3.804, 8.872, 8.693], [8.063, 8.065, 7.521], [8.621, 10.233, 5.231], [4.062, 0.187, 4.503], [3.614, 3.603, 1.569], [4.767, 2.087, 6.073], [5.563, 7.125, 6.628], [0.607, 5.737, 7.545], [10.222, 0.394, 10.967], [9.763, 7.318, 1.107], [5.647, 7.281, 3.365], [7.485, 1.219, 6.385], [10.113, 0.831, 6.664], [8.165, 5.968, 2.754], [3.628, 8.215, 4.387], [10.376, 7.1, 3.752], [2.763, 0.571, 8.602], [0.156, 7.863, 6.127], [3.129, 2.935, 4.285], [8.261, 3.253, 2.854], [6.933, 7.675, 0.876], [1.326, 8.259, 8.432], [8.507, 10.505, 7.943], [10.911, 3.51, 11.119], [5.753, 2.037, 8.539], [7.967, 6.047, 6.127]], "Si": [[0.777, 4.172, 6.944], [3.636, 2.868, 0.014], [1.031, 4.646, 2.357], [2.238, 6.941, 1.001], [2.477, 8.512, 9.644], [0.158, 1.668, 5.906], [4.267, 8.198, 2.838], [4.297, 1.821, 4.502], [8.292, 10.044, 3.501], [9.774, 6.415, 2.436], [9.42, 3.921, 10.569], [8.665, 0.123, 6.52], [5.18, 2.994, 1.869], [7.647, 4.459, 1.983], [3.096, 0.157, 10.139], [1.186, 7.233, 7.178], [8.845, 1.084, 10.444], [0.103, 10.811, 3.429], [8.032, 9.196, 8.789], [2.728, 4.428, 4.728], [7.014, 6.752, 7.259], [5.163, 9.827, 8.849]], "Y": [[8.379, 6.694, 10.445], [10.142, 3.17, 3.712], [9.213, 7.789, 5.528], [6.283, 9.802, 0.508], [0.7, 1.696, 0.706], [1.322, 7.67, 4.026], [1.18, 4.967, 9.976], [10.59, 9.381, 0.675], [3.094, 2.571, 7.938]]}}, "run_times": ["melt and quench on the learned potential PET-MAD-S 1.6 (with VASP's single points, to correct its pressure), 6 runs (97 to 102 atoms): 3,398 to 3,812 s each on 4 vCPUs (Intel Xeon).", "r²SCAN+rVV10 relaxation in VASP, 6 runs (97 to 102 atoms): 378 to 1,157 s each on 16 vCPUs (AMD EPYC, Intel Xeon).", "r²SCAN response to a field in VASP, 4 runs (97 to 102 atoms): 1,113 to 1,707 s each on 16 vCPUs (AMD EPYC, Intel Xeon).", "r²SCAN+rVV10 force constants in VASP, 4 runs (97 to 102 atoms): 418 to 1,083 s each on 16 vCPUs (AMD EPYC, Intel Xeon).", "r²SCAN+rVV10 elastic constants in VASP, 6 runs (97 to 102 atoms): 802 to 1,478 s each on 16 vCPUs (AMD EPYC, Intel Xeon).", "HSE06 levels in VASP, 4 runs (97 to 102 atoms): 162 to 285 s each on 16 vCPUs (AMD EPYC).", "r²SCAN optical spectrum in VASP, 4 runs (97 to 102 atoms): 687 to 877 s each on 16 vCPUs (AMD EPYC)."]}